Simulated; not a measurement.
{"formula": "RuSb2Te", "space_group": "Immm", "property": "band gap", "method": {"name": "HSE06, without phonons or spin–orbit coupling, but for the values that name the coupling", "program": "dft", "known_error": "In our tests HSE06 closed several narrow gaps, of up to 0.3 eV, and an optical one of 0.75 eV. A zero can also be false where the real crystal has a lower symmetry."}, "notes": ["The calculation keeps the crystal's symmetry, so it could miss a gap that needs orbitals or charges to order, or atoms to pair."], "caution": "The crystal's structure or ground state is in some doubt; see the notes after the results.", "structure": {"cell": {"a": 9.224, "b": 9.344, "c": 9.351}, "sites": [["Ru", "8k", 0.25, 0.25, 0.25], ["Sb", "8m", 0.1541, 0, 0.158], ["Sb", "8n", 0.1601, 0.3467, 0], ["Te", "8l", 0, 0.3254, 0.3422]], "relaxed_in": "r²SCAN+rVV10", "starting_structure": "a calculated one from the Alexandria database"}, "values": {"band_gap_eV": 0.0, "band_gap_with_spin_orbit_eV": 0.0}, "measured": ["Measured on RuSb2Te (skutterudite, Im-3): band gap 1.2 eV."], "ground_state": {"method": "r²SCAN+rVV10", "program": "dft", "energy_above_hull_meV_per_atom": 55, "band_gap_eV": 0.0, "band_gap_with_spin_orbit_eV": 0.0, "magnetic_order": "none"}, "notes_on_the_results": {"notes": ["The bands touch, cross or nearly do, so any gap is under 0.05 eV.", "The band edges aren't followed once the gap has closed, so how far the bands overlap or have crossed is unknown.", "When HSE06 is made self-consistent with spin–orbit coupling, any gap is still under 0.05 eV.", "The remaining notes are on the crystal's structure and ground state.", "The crystal lies 55 meV per atom above another structure of this formula, one from our own calculations in space group P-1.", "The ground state's bands, in r²SCAN+rVV10, touch or overlap only slightly, and that functional can close a real gap."]}, "run_times": {"this_property": ["HSE06 single point with band energies (16 atoms, 32 k-points, bands at 6 k-points): 34 s on 16 vCPUs (AMD EPYC).", "HSE06 single point (16 atoms, 32 k-points): 21 s on 16 vCPUs (AMD EPYC).", "HSE06+SOC single point with band energies (16 atoms, 32 k-points, bands at 3 k-points): 20 min on 16 vCPUs (Intel Xeon).", "Together these used 5.5 vCPU-hours."]}}